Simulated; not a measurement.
{"formula": "SrMg2Ga4Al", "space_group": "R-3m", "property": "electric field gradients and quadrupole couplings", "method": {"name": "r²SCAN", "program": "dft", "known_error": "In our tests on 74 crystals, 83 quadrupole couplings of various elements lay typically 10% from the measured ones, and within 25% four times in five, though small ones can be far off."}, "notes": ["The gradients are for atoms at rest. Vzz is the tensor's principal value of largest size. A coupling is the size of eQVzz/h, for the isotope's tabulated quadrupole moment Q (Stone, IAEA, INDC(NDS)-0833, 2021). A site's number counts its element's sites in the structure's order."], "caution": "Some of these results are doubtful; see the notes after them.", "structure": {"cell": {"a": 4.663, "c": 27.317}, "sites": [["Sr", "3a", 0, 0, 0], ["Mg", "6c", 0, 0, 0.2339], ["Ga", "6c", 0, 0, 0.1281], ["Ga", "6c", 0, 0, 0.4043], ["Al", "3b", 0, 0, 0.5]], "relaxed_in": "r²SCAN", "starting_structure": "a calculated one from the Alexandria database"}, "values": {"sites": {"Sr": {"Vzz_1e21_V_per_m2": -1.75, "asymmetry": 0.0, "isotope": "87Sr", "quadrupole_coupling_size_MHz": 12.9, "highest_NQR_line_MHz": 2.16}, "Mg": {"Vzz_1e21_V_per_m2": 0.47, "asymmetry": 0.0, "isotope": "25Mg", "quadrupole_coupling_size_MHz": 2.26, "highest_NQR_line_MHz": 0.679}, "Ga1": {"Vzz_1e21_V_per_m2": -2.26, "asymmetry": 0.0, "isotope": "69Ga", "quadrupole_coupling_size_MHz": 9.35, "highest_NQR_line_MHz": 4.67}, "Ga2": {"Vzz_1e21_V_per_m2": -2.21, "asymmetry": 0.0, "isotope": "69Ga", "quadrupole_coupling_size_MHz": 9.12, "highest_NQR_line_MHz": 4.56}, "Al": {"Vzz_1e21_V_per_m2": -2.63, "asymmetry": 0.0, "Vzz_axis": "along c (towards a neighbouring Ga)", "isotope": "27Al", "quadrupole_coupling_size_MHz": 9.31, "highest_NQR_line_MHz": 2.79}}}, "ground_state": {"method": "r²SCAN", "program": "dft", "energy_above_hull_meV_per_atom": 145, "magnetic_order": "none"}, "notes_on_the_results": {"notes": ["By Löwdin's projections, Al's p orbital along the axis of Vzz holds 0.75 electrons, and the two across it 0.66 each on average. These counts move charge from anions to cations, so they compare only between sites with like neighbours, and to about 0.03 electron. In our tests an imbalance of under 0.2 electron followed the gradient poorly.", "At Sr, Mg, Ga1 and Ga2, a coarser mesh of k-points may change the gradient by up to a quarter, or by 0.04 × 10²¹ V/m² where it is small."]}, "run_times": {"this_property": ["r²SCAN single point with electric field gradients, 2 runs (8 atoms): 8 s (1,323 k-points) and 10 s (2,700 k-points) on 16 vCPUs.", "r²SCAN single point (8 atoms, 578 k-points): 21 s on 4 vCPUs (Intel Xeon).", "Together these used 6.2 vCPU-minutes."]}}